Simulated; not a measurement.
{"formula": "Sr6Y2Ga4O15", "space_group": "C2", "property": "Seebeck coefficient against doping and temperature", "of": {"carriers": "electrons"}, "method": {"name": "Boltzmann equation at a constant relaxation time, on HSE06's bands with spin–orbit coupling, as our own script fitted them to its levels and r²SCAN's", "program": "The DFT code and BoltzTraP2 26.3.1", "known_error": "In our only tests with gaps over 1 eV in r²SCAN, on three oxides and TiCoSb, whose gaps reach 2.2 eV, it fell short of all 14 measured coefficients, typically by a third. Our checks add no k-points between the lines that a note describes, so a value can occasionally be off by several times what they show, above all where many bands cross near an edge, as in a supercell."}, "notes": ["Each mass is that of one parabolic band with as many electrons and the same conductivity or Seebeck coefficient.", "The values without an axis are for grains of all orientations side by side. In so low a symmetry the axes are the conductivity's principal ones, which are found anew at each doping and temperature.", "While one sign of carrier conducts, the coefficient depends on how the relaxation time changes with energy, and not on its length. The second set of values has scattering in proportion to the density of states, which in doped crystals missed measurements by more, nearly always falling short, and sometimes had the wrong sign.", "The highest power factor is sought among the dopings of 10¹⁷ to 10²¹ per cm³ that give the coefficient the carriers' own sign, and leave the Fermi level within 0.5 eV of the gap.", "Doping only moves the Fermi level in the static crystal's bands, which is crude at 10²¹ per cm³. Phonon drag and polarons are left out, and whether the crystal can be so doped or so heated isn't calculated.", "The remaining notes are on the crystal's structure and ground state.", "The gap in r²SCAN is typically 20 to 30% too narrow, by our tests."], "caution": "Some of these results are doubtful; see the notes after them.", "values": {"net_doping_per_cm3": [1e+18, 1e+19, 1e+20, 1e+21], "seebeck_coefficient_microvolt_per_K": {"300 K": [-379, -190, -57, null], "600 K": [-469, -274, -107, null], "900 K": [-522, -326, -146, null]}, "seebeck_coefficient_with_scattering_by_density_of_states_microvolt_per_K": {"300 K": [-335, -151, -35, null], "600 K": [-421, -228, -71, null], "900 K": [-472, -276, -102, null]}, "seebeck_coefficient_by_axis_microvolt_per_K": {"best conducting": {"300 K": [-379, -190, -57, null], "600 K": [-469, -274, -107, null], "900 K": [-522, -326, -146, null]}, "second": {"300 K": [-379, -191, -58, null], "600 K": [-469, -275, -108, null], "900 K": [-523, -327, -147, null]}, "third": {"300 K": [-379, -190, -57, null], "600 K": [-468, -274, -106, null], "900 K": [-521, -325, -145, null]}}, "conductivity_over_relaxation_time_1e18_per_ohm_m_s": {"300 K": [0.067, 0.67, 6.3, null], "600 K": [0.065, 0.65, 6.2, null], "900 K": [0.063, 0.63, 6.0, null]}, "conductivity_over_relaxation_time_by_axis_1e18_per_ohm_m_s": {"best conducting": {"300 K": [0.07, 0.69, 6.5, null], "600 K": [0.067, 0.67, 6.4, null], "900 K": [0.065, 0.65, 6.2, null]}, "second": {"300 K": [0.068, 0.68, 6.4, null], "600 K": [0.066, 0.66, 6.3, null], "900 K": [0.064, 0.64, 6.2, null]}, "third": {"300 K": [0.064, 0.64, 6.0, null], "600 K": [0.062, 0.62, 5.8, null], "900 K": [0.06, 0.59, 5.7, null]}}, "fermi_level_above_the_conduction_band_bottom_eV": {"300 K": [-0.05, 0.02, 0.18, null], "600 K": [-0.15, -0.02, 0.17, null], "900 K": [-0.28, -0.09, 0.15, null]}, "conductivity_mass_in_electron_masses": {"300 K": [0.42, 0.42, 0.45, null], "600 K": [0.43, 0.43, 0.46, null], "900 K": [0.45, 0.45, 0.47, null]}, "seebeck_mass_in_electron_masses": {"300 K": [0.41, 0.41, 0.42, null], "600 K": [0.41, 0.41, 0.42, null], "900 K": [0.42, 0.42, 0.42, null]}, "highest_power_factor_over_relaxation_time_1e10_W_per_m_K2_s": {"300 K": 2.6, "600 K": 7.2, "900 K": 13}, "doping_at_that_power_factor_per_cm3": {"300 K": 2e+19, "600 K": 6e+19, "900 K": 1e+20}, "seebeck_coefficient_at_that_power_factor_microvolt_per_K": {"300 K": -136, "600 K": -135, "900 K": -139}, "gap_of_these_bands_eV": 5.23}, "structure": {"cell": {"a": 17.705, "b": 5.808, "c": 7.825, "beta": 90.61}, "sites": [["Sr", "2a", 0, 0, 0], ["Sr", "2b", 0, 0.9406, 0.5], ["Sr", "4c", 0.1581, 0.5839, 0.97], ["Sr", "4c", 0.1764, 0.562, 0.503], ["Y", "4c", 0.1569, 0.0553, 0.2458], ["Ga", "4c", 0.0124, 0.51, 0.2348], ["Ga", "4c", 0.1898, 0.0695, 0.7585], ["O", "2a", 0, 0.5402, 0], ["O", "4c", 0.0404, 0.2116, 0.2696], ["O", "4c", 0.0738, 0.6372, 0.6862], ["O", "4c", 0.0919, 0.718, 0.2659], ["O", "4c", 0.1356, 0.0378, 0.9558], ["O", "4c", 0.1631, 0.0563, 0.5302], ["O", "4c", 0.2331, 0.3515, 0.2222], ["O", "4c", 0.2378, 0.3517, 0.7705]], "relaxed_in": "r²SCAN", "starting_structure": "a guess, made by putting other elements into another crystal's structure, and relaxing or resizing it with learned potentials"}, "ground_state": {"method": "r²SCAN", "program": "dft", "energy_above_hull_meV_per_atom": 0, "magnetic_order": "none"}, "notes_on_the_results": {"notes": ["The bands are r²SCAN's, corrected by a fit to HSE06's own levels at 36 k-points. Near the edges the fit misses a point that is left out of it by about 2 meV, on average.", "The bands have a gap of 5.23 eV, against a gap of 4.24 eV in r²SCAN with spin–orbit coupling.", "Within 0.3 eV of their bottom, the conduction bands have minima at Γ (one valley).", "The sums count the calculated bands' states within 1.2 eV of the band edges, with BoltzTraP2's limit on the Fermi function's argument (fd._FD_XMAX) set to 60. For the second set, our script finds the mean squared velocity at each energy in bins of 0.005 meV, on up to eight randomly shifted k-meshes.", "BoltzTraP2 interpolated the bands from 380 k-points that symmetry leaves distinct, and misses further points near the edges by about 1 meV. The crystal's lattice planes lie up to 8.9 Å apart, so each k-point near a band edge was put on a line of 16 across the zone, at right angles to those planes. As a check, the sums were repeated with lines of half as many, and with a Fourier series that is smoother from one line to the next, each time with other random shifts. That changes the given tables of Seebeck coefficients and conductivities by 1% or less, with a coefficient's size taken as at least 86 μV/K and at most 500.", "A null Seebeck coefficient at one doping is where the Fermi level would lie over 0.5 eV beyond the gap, which wasn't calculated."]}, "run_times": {"this_property": ["r²SCAN+SOC single point with band energies, 4 runs (27 atoms, 24 k-points): from 47 s (bands at 6 k-points) to 3.6 min (bands at 59 k-points) on 16 vCPUs (Intel Xeon), summing to 8.4 min.", "Gaussian-process model of a hybrid's correction to the bands, 3 runs: 1 to 2 s each on 4 vCPUs, summing to 5 s.", "HSE06+SOC single point with band energies, 5 runs (27 atoms, 15 k-points, bands at 6 k-points, light settings): 2.9 to 4.0 min each on 32 vCPUs (Intel Xeon), summing to 18 min.", "r²SCAN+SOC single point with band energies, 4 runs (27 atoms, 24 k-points, bands at 70 k-points): 2.5 to 6.7 min each on 16 vCPUs (Intel Xeon), summing to 18 min.", "BoltzTraP2, band interpolation and Boltzmann transport, 3 runs (27 atoms, 50 bands): from 45 s to 61 s (both of those: 380 irreducible k-points) on 4 vCPUs (AMD EPYC), summing to 2.6 min.", "BoltzTraP2, band interpolation and search for valleys (27 atoms, 50 bands, 106 irreducible k-points): 6 s on 4 vCPUs (AMD EPYC).", "Together these used 16 vCPU-hours."]}}